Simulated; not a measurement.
{"formula": "Ca2In3Ge2", "space_group": "Cmmm", "property": "relaxed structure and formation energy", "method": {"name": "r²SCAN", "program": "dft", "known_error": "On alloys and other crystals with few anions or none in our tests, it missed measured formation enthalpies by 0.05 eV per atom and volumes by 1.5% on average. Its competing phases and elements may have used any of our builds. Put on one zero, their energies agreed within 0.13 meV per atom in nine of ten, but about one magnetic run in fifty ended in another state."}, "notes": ["A learned potential took the relaxation's first steps, and DFT finished it. No distortion of lower symmetry was looked for, except any that an order of spins or orbitals brings, so the crystal may be unstable against one.", "The hull is built from a list of measured and predicted phases of these elements, in the same method. Most of those were relaxed by a learned potential and then loosely by DFT, which in a few left the potential's cell as it was.", "The states at the Fermi level are averaged over about 0.1 eV.", "A label such as In1 counts that element's sites, in the structure's order.", "The formation energy is relative to fcc Ca, tetragonal In and diamond Ge.", "Our list of phases has no other structure of this formula, so none was compared."], "values": {"formation_energy_eV_per_atom": -0.425, "energy_above_hull_meV_per_atom": 81, "cohesive_energy_eV_per_atom": 3.16, "band_gap_eV": 0.0, "states_at_fermi_level_per_eV_per_atom": 0.39, "unenhanced_sommerfeld_coefficient_mJ_per_K2_per_mol_of_atoms": 0.92, "density_g_per_cm3": 5.34, "volume_Å3_per_atom": 25.32, "magnetic_order": "none", "dimensions_of_bonding": 3, "is_polar": false, "nearest_neighbours_Å": {"Ge–Ge": 2.51, "In–Ge": 2.83, "In–In": 2.98, "Ca–Ge": 3.08}, "neighbours": {"Ca": "6 Ge (4 at 3.08 and 2 at 3.30 Å) and 5 In (1 at 3.45 and 4 at 3.54 Å)", "In1": "8 In at 3.31 Å and 2 Ca at 3.45 Å", "In2": "1 Ge at 2.83 Å, 5 In (1 at 2.98 and 4 at 3.31 Å) and 4 Ca at 3.54 Å", "Ge": "2 Ge at 2.51 Å (103° apart), 1 In at 2.83 Å and 6 Ca (4 at 3.08 and 2 at 3.30 Å)"}, "shortest_distances_of_other_pairs_Å": {"Ca–Ca": 3.86}, "lowest_mixture_of_other_formulas": [{"formula": "CaIn2", "space_group": "P6_3/mmc", "share_of_atoms": 0.429, "formation_energy_eV_per_atom": -0.594, "structure_is_from": "the Materials Project"}, {"formula": "CaIn2Ge2", "space_group": "P-3m1", "share_of_atoms": 0.357, "formation_energy_eV_per_atom": -0.368, "structure_is_by_analogy": true}, {"formula": "CaGe2", "space_group": "R-3m", "share_of_atoms": 0.214, "formation_energy_eV_per_atom": -0.56, "structure_is_from": "the Materials Project"}], "energy_above_that_mixture_meV_per_atom": 81}, "structure": {"cell": {"a": 3.926, "b": 20.443, "c": 4.417}, "sites": [["Ca", "4i", 0, 0.1686, 0], ["In", "2a", 0, 0, 0], ["In", "4j", 0, 0.427, 0.5], ["Ge", "4j", 0, 0.2884, 0.5]], "relaxed_in": "r²SCAN", "before_relaxation": {"source": "a calculated one from the Alexandria database", "space_group": "Cmmm", "cell": {"a": 3.945, "b": 20.804, "c": 4.442}, "sites": [["Ca", "4i", 0, 0.1687, 0], ["In", "2a", 0, 0, 0], ["In", "4j", 0, 0.4262, 0.5], ["Ge", "4j", 0, 0.2886, 0.5]]}}, "notes_on_the_results": {"notes": ["No moments survive from a start with parallel spins."]}, "run_times": {"relaxation_and_ground_state": ["The learned potential PET-MAD, first guess at the structure, which DFT may not use (7 atoms): 10 s on 4 vCPUs (Intel Xeon).", "r²SCAN single point, 4 runs (7 atoms): from 9 s (216 k-points, light settings) to 19 s (560 k-points) on 4 vCPUs (AMD EPYC), summing to 56 s.", "r²SCAN relaxation, 2 runs (7 atoms): 8 s (280 k-points, 6 steps) and 12 s (560 k-points, 5 steps) on 16 vCPUs (AMD EPYC).", "r²SCAN single point with band energies (7 atoms, 240 k-points, bands at 254 k-points): 13 s on 16 vCPUs (AMD EPYC).", "Together these used 13 vCPU-minutes."]}}